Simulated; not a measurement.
{"formula": "Li7NbO6", "space_group": "R3", "property": "pair of antisites", "of": {"defect": "Li and Nb on each other's sites", "charge": 0}, "method": {"name": "r²SCAN supercell, relaxed in a fixed cell", "program": "dft", "known_error": "It wasn't checked against measurement; in our tests larger cells changed it by up to 0.52 eV, and may change it by more where the two atoms aren't neighbours or leave their sites."}, "notes": ["Two nearby atoms of unlike elements, from among Li and Nb, were exchanged in a supercell of 112 atoms that repeats every 11.0 Å, and all atoms were relaxed in the fixed cell.", "Only the neutral defect was calculated, though in a crystal with a gap a charged one may cost less.", "An element's sites are numbered in the order in which the structure lists them.", "The remaining notes are on the crystal's structure and ground state.", "In a wide-gap oxide of Ti, V, Nb, Ta, Mo or W, the gap in r²SCAN is typically 0 to 15% below the measured edge of absorption, by our tests."], "values": {"energy_to_exchange_two_nearby_atoms_eV": 2.16}, "structure": {"cell": {"a": 5.516, "c": 14.576}, "sites": [["Li", "3a", 0, 0, 0], ["Li", "9b", 0.0065, 0.3886, 0.4619], ["Li", "9b", 0.0151, 0.7278, 0.5645], ["Nb", "3a", 0, 0, 0.3477], ["O", "9b", 0.0486, 0.6771, 0.095], ["O", "9b", 0.0549, 0.3531, 0.932]], "relaxed_in": "r²SCAN", "starting_structure": "a calculated one from the Materials Project"}, "ground_state": {"method": "r²SCAN", "program": "dft", "energy_above_hull_meV_per_atom": 39, "magnetic_order": "none"}, "notes_on_the_results": {"notes": ["The cheapest pair is Li2–Nb (2.70 Å), whose exchange takes 2.16 eV.", "The mean distance to the atoms that were nearest to each site goes from 1.95 to 1.92 Å with Nb on Li2's site (4 O, which end at 1.83 to 2.04 Å) and from 2.01 to 2.19 Å with Li on Nb's site (6 O, which end at 1.84 to 2.52 Å). Those atoms are each site's nearest before the swap, and needn't be so afterwards. The distances that shorten by 0.4 Å or more, to under 3.6 Å, are 2 Li–Li from 2.69 to 2.12 Å, 1 Nb–O from 2.91 to 1.99 Å, 1 Li–Li from 3.19 to 2.47 Å, 1 Li–Nb from 3.85 to 2.90 Å, 1 Li–O from 2.91 to 1.95 Å, 1 Li–Nb from 4.08 to 3.01 Å and 17 more, which may include new bonds. In all, 3 Li move by 0.7 to 1.1 Å.", "The crystal's gap in r²SCAN is 4.27 eV, and the swap leaves 10.0 electrons in it, about 0.6 eV above the valence band (from 0.4 to 0.9 eV in this cell). Its empty levels lie down to about 0.2 eV under the conduction band, and further filled levels lie up to about 0.1 eV above the valence band.", "One O lies 6.1 Å away, about as far as the supercell reaches, yet its bond to one Li, which is 5.1 Å from the defect, goes from 1.94 to 2.05 Å. So the distortion may be that of the defect and its copies together, and a lone one's may differ. A learned potential (PET-OMat) gave DFT its first guesses, and found no other low minimum by pushing the atoms around this pair, leaving aside any in which it goes back. Also relaxed: Li3–Nb (2.67 Å) from a pushed guess, 0.09 eV higher; Li3–Nb (2.67 Å) from its first guess, 0.14 eV higher; Li1–Nb (3.19 Å), 0.86 eV higher."]}, "run_times": {"this_property": ["The learned potential PET-OMat, relaxations of a supercell with an antisite pair (112 atoms, 3 defect positions): 1.7 min on 16 vCPUs (AMD EPYC).", "r²SCAN relaxation in a fixed cell, 5 runs (112 atoms, 9 k-points): from 37 s to 44 s (both of those: 6 steps) on 16 vCPUs (AMD EPYC), summing to 3.4 min.", "r²SCAN single point, 11 runs (112 atoms): from 32 s (16 k-points) to 44 s (9 k-points, spin-polarised) on 16 vCPUs (AMD EPYC), summing to 7.1 min.", "r²SCAN single point, 2 runs (14 atoms): 9 s (72 k-points) and 11 s (128 k-points) on 4 vCPUs (AMD EPYC).", "Together these used 3.3 vCPU-hours.", "Its runs, timed or not, include those on the perfect crystal."]}}